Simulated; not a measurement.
{"formula": "SbN2Se2", "space_group": "C2/m", "property": "plasma frequency and Fermi velocity", "method": {"name": "r²SCAN+rVV10", "program": "The DFT code and BoltzTraP2 26.3.1", "known_error": "In our tests on 28 metals, its plasma frequencies missed the measured ones by 13% in the median and were mostly too high, most of all in the magnets Fe and FeSn, at 1.7 and 2.6 times the measured."}, "notes": ["BoltzTraP2 interpolated the bands from 1214 irreducible k-points. The sums over the Fermi surface are at 300 K, without spin–orbit coupling. The plasma frequency is Drude's, unscreened. All electrons are taken to have one mean free path λ, which isn't calculated. Correlations that make electrons heavier are left out."], "caution": "Some of these results are doubtful; see the notes after them.", "values": {"plasma_frequency_eV": 2.58, "rms_fermi_velocity_1e5_m_per_s": 3.42, "resistivity_times_mean_free_path_1e-16_ohm_m2": 32.3, "lowest_plasma_frequency_eV": 0.17, "highest_plasma_frequency_eV": 3.18, "resistivity_times_mean_free_path_along_best_axis_1e-16_ohm_m2": 21.4, "resistivity_times_mean_free_path_along_worst_axis_1e-16_ohm_m2": null}, "structure": {"cell": {"a": 6.636, "b": 3.824, "c": 9.994, "beta": 82.52}, "sites": [["Sb", "2a", 0, 0, 0], ["N", "4i", 0.0557, 0, 0.5359], ["Se", "4i", 0.3661, 0, 0.8322]], "relaxed_in": "r²SCAN+rVV10", "starting_structure": "a calculated one from the Alexandria database"}, "ground_state": {"method": "r²SCAN+rVV10", "program": "dft", "energy_above_hull_meV_per_atom": 59, "magnetic_order": "none"}, "notes_on_the_results": {"notes": ["The plasma frequency is 3.18 eV along b, 3.13 along a and 0.17 normal to the ab plane, with a root mean square of 2.58. On their own k-mesh, these sums have 0.55 states per eV and atom at the Fermi level.", "The resistivity times λ is 21.4 × 10⁻¹⁶ Ω m² along b, 22.0 along a and 1800 normal to the ab plane, with a harmonic mean of 32.3. A product of over 999 isn't given as a value, since it is only rough, and the k-mesh's noise can make it far too low.", "A plasma frequency under 0.2 eV may be mostly the k-mesh's noise."]}, "run_times": {"this_property": ["r²SCAN+rVV10 single point with band energies, 5 runs (5 atoms, 363 k-points): from 7 s (bands at 468 k-points) to 23 s (bands at 1,214 k-points) on 16 vCPUs (Intel Xeon), summing to 61 s.", "BoltzTraP2, band interpolation and Boltzmann transport, 3 runs (5 atoms, 1 band): from 2 s (164 irreducible k-points) to 6 s (1,214 irreducible k-points) on 4 vCPUs (AMD EPYC), summing to 11 s.", "Together these used 17 vCPU-minutes."]}}